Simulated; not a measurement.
{"formula": "Ta2CrB2", "space_group": "P4/mbm", "property": "surface energy and work function", "of": {"face": "(1 1 0)", "terminations": ["Ta, with 2 Cr at 0.58 Å beneath it as cut", "B, with Ta2B2 at 0.93 Å beneath it as cut"]}, "method": {"name": "r²SCAN on a slab", "program": "dft", "known_error": "In our r²SCAN tests, work functions were 0.2 eV too low on average and up to 0.7 (37 faces of 16 crystals), and five elements' mean surface energies within 21% of measurement; compounds' are untested."}, "notes": ["The slab has no spin, so any moment that Cr would take up at the face is left out.", "The surface stress is rough: in our test on one face of a metal, it went from 0.8 to 1.9 N/m with the mesh and the thickness.", "The cut breaks 22.3 Ta–B (2.37 to 2.40 Å), 18.5 Ta–Ta (3.03 to 3.07 Å), 14.8 Cr–B (2.39 Å) and 14.8 Ta–Cr (2.70 Å) bonds per nm², for the two new faces together.", "The slab's two sides differ, so its energy and stress are their means, and any pair of numbers is in the order of the terminations.", "The slab is bare and stoichiometric. A learned potential (PET-OMat) chose its cut and starting positions, from which r²SCAN relaxed it, with its middle held. A reconstruction may have been missed, and no other thickness was tried.", "The values leave out spin–orbit coupling."], "structure": {"cell": {"a": 5.916, "c": 3.223}, "sites": [["Ta", "4g", 0.1808, 0.6808, 0], ["Cr", "2b", 0, 0, 0.5], ["B", "4h", 0.3889, 0.8889, 0.5]], "relaxed_in": "r²SCAN", "starting_structure": "a calculated one from the Materials Project", "slab": {"atoms": 30, "thickness_A": 12.6, "surface_cell": {"a": 3.22, "b": 8.37, "gamma": 90.0}}}, "values": {"mean_surface_energy_J_per_m2": 3.95, "work_function_eV": [4.74, 4.98], "mean_tensile_surface_stress_averaged_over_directions_N_per_m": 3.8, "outer_atoms_move_out_from_slab_middle_A": [{"Ta": -0.08}, {"B": -0.18}]}, "ground_state": {"method": "r²SCAN", "program": "dft", "energy_above_hull_meV_per_atom": 0, "magnetic_order": "none"}, "notes_on_the_results": {"notes": ["Another cut of this face gives 4.01 J/m², as the mean of its two sides."]}, "run_times": {"this_property": ["The learned potential PET-OMat, first guess at the structure, which DFT may not use (10 atoms): 11 s on 4 vCPUs (AMD EPYC).", "The learned potential PET-OMat, screening and relaxations of candidate slabs, 3 runs (at most 112 atoms): from 33 s (1 face) to 3.1 min (11 faces) on 16 vCPUs (AMD EPYC), summing to 4.5 min.", "r²SCAN relaxation in a fixed cell, 5 runs (cell with vacuum): from 31 s (30 atoms, 60 k-points, 5 steps) to 1.7 min (60 atoms, 48 k-points, 7 steps) on 16 vCPUs (AMD EPYC), summing to 5.5 min.", "r²SCAN single point, 10 runs: from 13 s (10 atoms, 1,870 k-points) to 66 s (60 atoms, 85 k-points, cell with vacuum) on 16 vCPUs (AMD EPYC), summing to 6.4 min.", "Together these used 4.4 vCPU-hours.", "These runs were for 5 cuts of its faces together."]}}